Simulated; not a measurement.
{"formula": "BaSb2Xe5F22", "space_group": "Fmmm", "property": "electronic permittivity and Born charges", "method": {"name": "HSE06 perturbation theory, with the ions held, on the structure from r²SCAN", "program": "dft", "known_error": "In our tests of HSE06 on 19 crystals without moments, the electronic permittivity was typically 2% from the measured one, and at worst 35% too low."}, "notes": ["The indices and the reflectance, at normal incidence, hold well below the gap and above the vibrations, and the polarisability is by Clausius and Mossotti's relation. A single permittivity is a mean over directions, and the single index and the reflectance follow from the mean electronic permittivity. The principal indices are listed lowest first, and the birefringence is their spread.", "Tensors have x along a and y in the plane of a and b, and a Born tensor is that of the atom at its site's listed position, with a row for each direction of the field. An element's sites are numbered in the structure's order.", "The structure's stability wasn't tested in HSE06.", "The values leave out spin–orbit coupling.", "The remaining notes are on the crystal's structure and ground state.", "The gap of a halide in r²SCAN is typically 25 to 35% too narrow, by our tests."], "structure": {"cell": {"a": 12.271, "b": 13.779, "c": 13.706}, "sites": [["Ba", "4a", 0, 0, 0], ["Sb", "8d", 0.25, 0, 0.25], ["Xe", "4b", 0, 0, 0.5], ["Xe", "8c", 0, 0.25, 0.25], ["Xe", "8e", 0.25, 0.25, 0], ["F", "8h", 0, 0.3544, 0], ["F", "16m", 0, 0.1787, 0.1215], ["F", "16n", 0.1227, 0, 0.1704], ["F", "16o", 0.1838, 0.1162, 0], ["F", "32p", 0.1857, 0.0971, 0.3284]], "relaxed_in": "r²SCAN", "starting_structure": "a measured one from the Crystallography Open Database"}, "values": {"electronic_permittivity": 2.21, "refractive_index": 1.49, "principal_refractive_indices": [1.428, 1.481, 1.545], "birefringence": 0.117, "reflectance_below_the_gap": 0.038, "electronic_polarisability_Å3_per_formula_unit": 39.7, "electronic_permittivity_tensor": [[2.04, 0, 0], [0, 2.39, 0], [0, 0, 2.19]], "born_charges_e": [{"site": "Ba", "mean": 3.25, "tensor": [[3.18, 0, 0], [0, 3.4, 0], [0, 0, 3.18]]}, {"site": "Sb", "mean": 4.11, "tensor": [[4.12, 0, -0.16], [0, 4.15, 0], [-0.1, 0, 4.04]]}, {"site": "Xe1", "mean": 1.87, "tensor": [[1.04, 0, 0], [0, 3.54, 0], [0, 0, 1.03]]}, {"site": "Xe2", "mean": 1.98, "tensor": [[1.08, 0, 0], [0, 1.68, 0.78], [0, 1.13, 3.19]]}, {"site": "Xe3", "mean": 2.12, "tensor": [[1.62, 1.05, 0], [0.76, 3.54, 0], [0, 0, 1.2]]}, {"site": "F1", "mean": -0.94, "tensor": [[-0.55, 0, 0], [0, -1.76, 0], [0, 0, -0.5]]}, {"site": "F2", "mean": -1.03, "tensor": [[-0.51, 0, 0], [0, -0.9, -0.54], [0, -0.76, -1.69]]}, {"site": "F3", "mean": -0.98, "tensor": [[-1.17, 0, -0.42], [0, -0.73, 0], [-0.4, 0, -1.04]]}, {"site": "F4", "mean": -1.12, "tensor": [[-0.93, -0.73, 0], [-0.74, -1.9, 0], [0, 0, -0.53]]}, {"site": "F5", "mean": -0.89, "tensor": [[-0.79, 0.2, 0.16], [0.18, -1.01, -0.26], [0.16, -0.26, -0.88]]}]}, "ground_state": {"method": "r²SCAN", "program": "dft", "energy_above_hull_meV_per_atom": 0, "magnetic_order": "none"}, "run_times": {"this_property": ["HSE06 single point (30 atoms, 2×2×2 k-mesh): 24 s on 16 vCPUs (Intel Xeon).", "HSE06 DFPT permittivity and Born charges with their ground state (30 atoms, 2×2×2 k-mesh, further k-points of its own for the field's response): 59 s on 32 vCPUs (Intel Xeon).", "Together these used 38 vCPU-minutes."]}}